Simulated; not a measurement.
{"material": "amorphous Sc₀.₉P₀.₁O₁.₆ on GaN", "family": "amorphous insulators on GaN and silicon carbide", "design": {"channel": "GaN", "host": "Sc", "guest": "P", "share": 0.1, "nitrogen": 0}, "what": "one periodic stack of amorphous Sc₀.₉P₀.₁O₁.₆ and GaN(0001), with two interfaces", "formula": "Ga120Sc38H18N120O76P4", "method": "Quenched from the melt with the learned potential PET-MAD, and partly relaxed in r²SCAN with the channel's inner planes held. The barriers use this stack's line-up, HSE06 edges for the channel, and dielectric-dependent PBE0 edges for the vibrating glass. The channel is two mirrored halves, whose backs are capped with hydrogen and face each other across a gap.", "check_against_measurements": {"summary": "Barriers for holes were compared with 18 photoemission values from three groups, mostly of simple oxides on GaN. A change of insulator within one group's values was 0.63 eV off, against 1.03 eV for predicting no change, but among the metal oxides alone it was hardly better than predicting no change. Barriers for electrons failed the same check (1.6 eV off, no better than no change), and oxynitrides, the interface's own dipole and the other properties are unchecked.", "properties": {"barrier for holes": {"bar": "missed, with an error in a change of 0.63 eV, where 0.5 was allowed and predicting no change gives 1.03", "least_change_taken_as_resolved": "0.65 eV"}}, "failed": {"barrier for electrons": "an error in a change of 1.63 eV, against a bar of 0.50 and 1.60 for predicting no change"}}, "known_limit": "Against 12 measured cases on GaN and SiC, ten of this method's conduction edges were within about 0.8 eV, as often high as low. MgO's was about 3 eV too low, and that of an oxide of Al and Ti 1.5 eV too high. So a change in the barrier for electrons between insulators was no better than predicting none.", "caveats": ["By our own rule, a cell is partly crystallised if its cations' strongest Bragg peak is over half a perfect crystal's. Glassy ones have 0.15 to 0.4 of it, and some lie between.", "The hybrid's gaps of these glasses can miss those of real films by about 2 eV either way. Silica's is 9.9 eV against a measured 8.9 (Afanas'ev and Stesmans, 2000), and MgO's barriers on GaN are 2.3 eV for holes and 0.1 for electrons, against a measured 1.2 and 2.8 (Supardan and colleagues, 2019)."], "quench_ps": 13.8, "partly_crystallised": false, "strongest_bragg_peak_of_the_cations": 0.376, "barriers_ev": {"electrons": 1.557, "holes": 1.645}, "r2scan_gap_at_one_k_point_ev": 2.173, "largest_force_left_ev_angstrom": 0.089, "structure_from_learned_potential": {"lattice_angstrom": [[9.567, 5.524, 0.0], [-9.567, 5.524, 0.0], [0.0, 0.0, 47.403]], "sites_fractional": [["Ga", 0.0017, 0.497, 0.5928], ["Ga", 0.1696, 0.8312, 0.5928], ["Ga", 0.0051, 0.9979, 0.5921], ["Ga", 0.1712, 0.3335, 0.5922], ["Ga", 0.3334, 0.6614, 0.5925], ["Ga", 0.3372, 0.1647, 0.5935], ["Ga", 0.5038, 0.4977, 0.5914], ["Ga", 0.6678, 0.8298, 0.5906], ["Ga", 0.4988, 0.9945, 0.5901], ["Ga", 0.6711, 0.3323, 0.5911], ["Ga", 0.8368, 0.665, 0.5901], ["Ga", 0.8385, 0.1646, 0.5899], ["N", 0.1696, 0.6661, 0.5788], ["N", 0.3334, 0.9977, 0.5785], ["N", 0.1715, 0.1662, 0.579], ["N", 0.3368, 0.4982, 0.5786], ["N", 0.4989, 0.8283, 0.5779], ["N", 0.5022, 0.3304, 0.5784], ["N", 0.6685, 0.6632, 0.5774], ["N", 0.837, 0.996, 0.5782], ["N", 0.6686, 0.1625, 0.5782], ["N", 0.8365, 0.4981, 0.5781], ["N", 0.0052, 0.8328, 0.5783], ["N", 0.0045, 0.3325, 0.5781], ["Ga", 0.1672, 0.6669, 0.5376], ["Ga", 0.3327, 0.9998, 0.5373], ["Ga", 0.1677, 0.1668, 0.5376], ["Ga", 0.3337, 0.4999, 0.5373], ["Ga", 0.4994, 0.8321, 0.5369], ["Ga", 0.4998, 0.3326, 0.5373], ["Ga", 0.6666, 0.6659, 0.5367], ["Ga", 0.834, 0.9992, 0.5369], ["Ga", 0.6668, 0.1662, 0.5368], ["Ga", 0.8341, 0.4997, 0.537], ["Ga", 0.0012, 0.8337, 0.5371], ["Ga", 0.0012, 0.334, 0.5371], ["N", 0.0, 0.5, 0.5236], ["N", 0.1667, 0.8333, 0.5236], ["N", 0.0, 0.0, 0.5236], ["N", 0.1667, 0.3333, 0.5236], ["N", 0.3333, 0.6667, 0.5236], ["N", 0.3333, 0.1667, 0.5236], ["N", 0.5, 0.5, 0.5236], ["N", 0.6667, 0.8333, 0.5236], ["N", 0.5, 0.0, 0.5236], ["N", 0.6667, 0.3333, 0.5236], ["N", 0.8333, 0.6667, 0.5236], ["N", 0.8333, 0.1667, 0.5236], ["Ga", 0.0, 0.5, 0.4823], ["Ga", 0.1667, 0.8333, 0.4823], ["Ga", 0.0, 0.0, 0.4823], ["Ga", 0.1667, 0.3333, 0.4823], ["Ga", 0.3333, 0.6667, 0.4823], ["Ga", 0.3333, 0.1667, 0.4823], ["Ga", 0.5, 0.5, 0.4823], ["Ga", 0.6667, 0.8333, 0.4823], ["Ga", 0.5, 0.0, 0.4823], ["Ga", 0.6667, 0.3333, 0.4823], ["Ga", 0.8333, 0.6667, 0.4823], ["Ga", 0.8333, 0.1667, 0.4823], ["N", 0.1667, 0.6667, 0.4688], ["N", 0.3333, 1.0, 0.4688], ["N", 0.1667, 0.1667, 0.4688], ["N", 0.3333, 0.5, 0.4688], ["N", 0.5, 0.8333, 0.4688], ["N", 0.5, 0.3333, 0.4688], ["N", 0.6667, 0.6667, 0.4688], ["N", 0.8333, 1.0, 0.4688], ["N", 0.6667, 0.1667, 0.4688], ["N", 0.8333, 0.5, 0.4688], ["N", 0.0, 0.8333, 0.4688], ["N", 1.0, 0.3333, 0.4688], ["Ga", 0.1667, 0.6667, 0.4275], ["Ga", 0.3333, 1.0, 0.4275], ["Ga", 0.1667, 0.1667, 0.4275], ["Ga", 0.3333, 0.5, 0.4275], ["Ga", 0.5, 0.8333, 0.4275], ["Ga", 0.5, 0.3333, 0.4275], ["Ga", 0.6667, 0.6667, 0.4275], ["Ga", 0.8333, 1.0, 0.4275], ["Ga", 0.6667, 0.1667, 0.4275], ["Ga", 0.8333, 0.5, 0.4275], ["Ga", 0.0, 0.8333, 0.4275], ["Ga", 1.0, 0.3333, 0.4275], ["N", 0.0, 0.5, 0.414], ["N", 0.1667, 0.8333, 0.414], ["N", 0.0, 0.0, 0.414], ["N", 0.1667, 0.3333, 0.414], ["N", 0.3333, 0.6667, 0.414], ["N", 0.3333, 0.1667, 0.414], ["N", 0.5, 0.5, 0.414], ["N", 0.6667, 0.8333, 0.414], ["N", 0.5, 0.0, 0.414], ["N", 0.6667, 0.3333, 0.414], ["N", 0.8333, 0.6667, 0.414], ["N", 0.8333, 0.1667, 0.414], ["Ga", 0.0, 0.5, 0.3727], ["Ga", 0.1667, 0.8333, 0.3727], ["Ga", 0.0, 0.0, 0.3727], ["Ga", 0.1667, 0.3333, 0.3727], ["Ga", 0.3333, 0.6667, 0.3727], ["Ga", 0.3333, 0.1667, 0.3727], ["Ga", 0.5, 0.5, 0.3727], ["Ga", 0.6667, 0.8333, 0.3727], ["Ga", 0.5, 0.0, 0.3727], ["Ga", 0.6667, 0.3333, 0.3727], ["Ga", 0.8333, 0.6667, 0.3727], ["Ga", 0.8333, 0.1667, 0.3727], ["N", 0.1667, 0.6667, 0.3592], ["N", 0.3333, 1.0, 0.3592], ["N", 0.1667, 0.1667, 0.3592], ["N", 0.3333, 0.5, 0.3592], ["N", 0.5, 0.8333, 0.3592], ["N", 0.5, 0.3333, 0.3592], ["N", 0.6667, 0.6667, 0.3592], ["N", 0.8333, 1.0, 0.3592], ["N", 0.6667, 0.1667, 0.3592], ["N", 0.8333, 0.5, 0.3592], ["N", 0.0, 0.8333, 0.3592], ["N", 1.0, 0.3333, 0.3592], ["H", 0.3333, 1.0, 0.3377], ["H", 0.1667, 0.1667, 0.3377], ["H", 0.3333, 0.5, 0.3377], ["H", 0.5, 0.8333, 0.3377], ["H", 0.6667, 0.6667, 0.3377], ["H", 0.6667, 0.1667, 0.3377], ["H", 0.8333, 0.5, 0.3377], ["H", 0.0, 0.8333, 0.3377], ["H", 1.0, 0.3333, 0.3377], ["Ga", 0.0027, 0.5063, 0.998], ["Ga", 0.1662, 0.8351, 0.9957], ["Ga", 0.9949, 0.0029, 0.9982], ["Ga", 0.1702, 0.3405, 0.9982], ["Ga", 0.3362, 0.6689, 0.0006], ["Ga", 0.3339, 0.1728, 0.9977], ["Ga", 0.5011, 0.503, 1.0], ["Ga", 0.6676, 0.8356, 0.0041], ["Ga", 0.5024, 0.0003, 0.0006], ["Ga", 0.668, 0.3325, 0.9967], ["Ga", 0.8327, 0.6673, 0.9998], ["Ga", 0.8326, 0.1707, 0.0038], ["N", 0.1688, 0.673, 0.0127], ["N", 0.3316, 0.0027, 0.0113], ["N", 0.1642, 0.1684, 0.0114], ["N", 0.3354, 0.502, 0.0143], ["N", 0.5007, 0.8349, 0.015], ["N", 0.502, 0.3348, 0.0123], ["N", 0.6677, 0.6679, 0.0141], ["N", 0.8354, 0.0032, 0.0154], ["N", 0.6644, 0.1681, 0.0145], ["N", 0.8335, 0.5001, 0.0125], ["N", 0.0015, 0.8386, 0.0115], ["N", 0.0029, 0.3395, 0.0126], ["Ga", 0.1667, 0.6681, 0.0539], ["Ga", 0.3321, 0.0, 0.0534], ["Ga", 0.1665, 0.167, 0.0536], ["Ga", 0.3338, 0.5002, 0.0548], ["Ga", 0.4994, 0.8335, 0.0555], ["Ga", 0.5007, 0.333, 0.0538], ["Ga", 0.6667, 0.6657, 0.0551], ["Ga", 0.8346, 0.0005, 0.0558], ["Ga", 0.6655, 0.1672, 0.0551], ["Ga", 0.8331, 0.4991, 0.0538], ["Ga", 0.0011, 0.8345, 0.0536], ["Ga", 0.0019, 0.3356, 0.0544], ["N", 0.0, 0.5, 0.0683], ["N", 0.1667, 0.8333, 0.0683], ["N", 0.0, 0.0, 0.0683], ["N", 0.1667, 0.3333, 0.0683], ["N", 0.3333, 0.6667, 0.0683], ["N", 0.3333, 0.1667, 0.0683], ["N", 0.5, 0.5, 0.0683], ["N", 0.6667, 0.8333, 0.0683], ["N", 0.5, 0.0, 0.0683], ["N", 0.6667, 0.3333, 0.0683], ["N", 0.8333, 0.6667, 0.0683], ["N", 0.8333, 0.1667, 0.0683], ["Ga", 0.0, 0.5, 0.1096], ["Ga", 0.1667, 0.8333, 0.1096], ["Ga", 0.0, 0.0, 0.1096], ["Ga", 0.1667, 0.3333, 0.1096], ["Ga", 0.3333, 0.6667, 0.1096], ["Ga", 0.3333, 0.1667, 0.1096], ["Ga", 0.5, 0.5, 0.1096], ["Ga", 0.6667, 0.8333, 0.1096], ["Ga", 0.5, 0.0, 0.1096], ["Ga", 0.6667, 0.3333, 0.1096], ["Ga", 0.8333, 0.6667, 0.1096], ["Ga", 0.8333, 0.1667, 0.1096], ["N", 0.1667, 0.6667, 0.1231], ["N", 0.3333, 1.0, 0.1231], ["N", 0.1667, 0.1667, 0.1231], ["N", 0.3333, 0.5, 0.1231], ["N", 0.5, 0.8333, 0.1231], ["N", 0.5, 0.3333, 0.1231], ["N", 0.6667, 0.6667, 0.1231], ["N", 0.8333, 1.0, 0.1231], ["N", 0.6667, 0.1667, 0.1231], ["N", 0.8333, 0.5, 0.1231], ["N", 0.0, 0.8333, 0.1231], ["N", 1.0, 0.3333, 0.1231], ["Ga", 0.1667, 0.6667, 0.1644], ["Ga", 0.3333, 1.0, 0.1644], ["Ga", 0.1667, 0.1667, 0.1644], ["Ga", 0.3333, 0.5, 0.1644], ["Ga", 0.5, 0.8333, 0.1644], ["Ga", 0.5, 0.3333, 0.1644], ["Ga", 0.6667, 0.6667, 0.1644], ["Ga", 0.8333, 1.0, 0.1644], ["Ga", 0.6667, 0.1667, 0.1644], ["Ga", 0.8333, 0.5, 0.1644], ["Ga", 0.0, 0.8333, 0.1644], ["Ga", 1.0, 0.3333, 0.1644], ["N", 0.0, 0.5, 0.1779], ["N", 0.1667, 0.8333, 0.1779], ["N", 0.0, 0.0, 0.1779], ["N", 0.1667, 0.3333, 0.1779], ["N", 0.3333, 0.6667, 0.1779], ["N", 0.3333, 0.1667, 0.1779], ["N", 0.5, 0.5, 0.1779], ["N", 0.6667, 0.8333, 0.1779], ["N", 0.5, 0.0, 0.1779], ["N", 0.6667, 0.3333, 0.1779], ["N", 0.8333, 0.6667, 0.1779], ["N", 0.8333, 0.1667, 0.1779], ["Ga", 0.0, 0.5, 0.2192], ["Ga", 0.1667, 0.8333, 0.2192], ["Ga", 0.0, 0.0, 0.2192], ["Ga", 0.1667, 0.3333, 0.2192], ["Ga", 0.3333, 0.6667, 0.2192], ["Ga", 0.3333, 0.1667, 0.2192], ["Ga", 0.5, 0.5, 0.2192], ["Ga", 0.6667, 0.8333, 0.2192], ["Ga", 0.5, 0.0, 0.2192], ["Ga", 0.6667, 0.3333, 0.2192], ["Ga", 0.8333, 0.6667, 0.2192], ["Ga", 0.8333, 0.1667, 0.2192], ["N", 0.1667, 0.6667, 0.2327], ["N", 0.3333, 1.0, 0.2327], ["N", 0.1667, 0.1667, 0.2327], ["N", 0.3333, 0.5, 0.2327], ["N", 0.5, 0.8333, 0.2327], ["N", 0.5, 0.3333, 0.2327], ["N", 0.6667, 0.6667, 0.2327], ["N", 0.8333, 1.0, 0.2327], ["N", 0.6667, 0.1667, 0.2327], ["N", 0.8333, 0.5, 0.2327], ["N", 0.0, 0.8333, 0.2327], ["N", 1.0, 0.3333, 0.2327], ["H", 0.3333, 1.0, 0.2542], ["H", 0.1667, 0.1667, 0.2542], ["H", 0.3333, 0.5, 0.2542], ["H", 0.5, 0.8333, 0.2542], ["H", 0.6667, 0.6667, 0.2542], ["H", 0.6667, 0.1667, 0.2542], ["H", 0.8333, 0.5, 0.2542], ["H", 0.0, 0.8333, 0.2542], ["H", 1.0, 0.3333, 0.2542], ["O", 0.1763, 0.3301, 0.6318], ["O", 0.5339, 0.1646, 0.675], ["O", 0.2345, 0.2741, 0.7845], ["Sc", 0.3587, 0.2359, 0.7133], ["O", 0.2987, 0.524, 0.8021], ["Sc", 0.4452, 0.7066, 0.8224], ["O", 0.6916, 0.1694, 0.8267], ["O", 0.5805, 0.7273, 0.9128], ["Sc", 0.493, 0.8188, 0.9355], ["O", 0.8169, 0.746, 0.7837], ["O", 0.3339, 0.1814, 0.9576], ["O", 0.9037, 0.2821, 0.9096], ["Sc", 0.3583, 0.0235, 0.9421], ["O", 0.9423, 0.009, 0.9581], ["Sc", 0.2363, 0.9129, 0.734], ["O", 0.013, 0.6973, 0.7792], ["Sc", 0.1269, 0.1206, 0.7571], ["O", 0.4812, 0.1099, 0.7969], ["Sc", 0.0951, 0.3416, 0.7882], ["O", 0.7364, 0.5058, 0.8362], ["Sc", 0.2981, 0.6784, 0.7145], ["O", 0.3069, 0.1115, 0.7509], ["O", 0.8231, 0.6484, 0.9065], ["O", 0.8402, 0.6871, 0.6287], ["O", 0.3629, 0.1595, 0.6322], ["O", 0.3531, 0.6721, 0.9624], ["O", 0.8499, 0.6448, 0.7381], ["Sc", 0.396, 0.5078, 0.7651], ["O", 0.51, 0.4906, 0.6311], ["O", 0.7428, 0.0042, 0.9227], ["O", 0.7524, 0.3707, 0.8959], ["O", 0.5119, 0.6554, 0.6771], ["Sc", 0.9865, 0.8245, 0.6534], ["O", 0.4871, 0.4203, 0.7374], ["Sc", 0.8043, 0.3788, 0.8207], ["Sc", 0.3364, 0.385, 0.8226], ["Sc", 0.4155, 0.6011, 0.889], ["O", 0.0174, 0.506, 0.6305], ["O", 0.512, 0.5062, 0.9611], ["O", 0.0033, 0.6743, 0.6774], ["Sc", 0.6784, 0.6715, 0.6516], ["O", 0.4998, 0.9124, 0.8209], ["Sc", 0.5885, 0.8489, 0.7532], ["O", 0.6773, 0.3053, 0.9593], ["O", 0.9322, 0.4054, 0.8607], ["O", 0.139, 0.697, 0.7303], ["Sc", 0.5417, 0.0445, 0.7089], ["Sc", 0.5243, 0.2719, 0.7692], ["O", 0.2013, 0.3723, 0.9603], ["Sc", 0.6581, 0.5982, 0.8104], ["Sc", 0.1476, 0.6401, 0.6554], ["Sc", 0.3308, 0.4753, 0.658], ["O", 0.413, 0.8835, 0.7348], ["O", 0.9707, 0.2075, 0.7578], ["Sc", 0.6949, 0.5057, 0.881], ["P", 0.8028, 0.0034, 0.9513], ["O", 0.0201, 0.0063, 0.6315], ["O", 0.5323, 0.4696, 0.904], ["Sc", 0.1939, 0.5339, 0.936], ["Sc", 0.3395, 0.9968, 0.6568], ["O", 0.1371, 0.3165, 0.8328], ["Sc", 0.5922, 0.608, 0.7134], ["Sc", 0.1229, 0.4804, 0.8421], ["O", 0.2744, 0.0161, 0.6973], ["Sc", 0.5246, 0.3317, 0.6537], ["Sc", 0.3548, 0.3626, 0.9378], ["Sc", 0.6714, 0.1478, 0.647], ["O", 0.5886, 0.2075, 0.7346], ["O", 0.0192, 0.5453, 0.9047], ["Sc", 0.8608, 0.5465, 0.7028], ["O", 0.0294, 0.5384, 0.9596], ["O", 0.5508, 0.7046, 0.7858], ["O", 0.708, 0.8075, 0.7277], ["O", 0.6826, 0.5223, 0.6839], ["O", 0.3281, 0.6465, 0.6323], ["O", 0.1723, 0.8364, 0.6334], ["P", 0.5796, 0.0576, 0.8073], ["O", 0.2708, 0.4371, 0.9086], ["O", 0.6427, 0.8051, 0.6287], ["O", 0.1928, 0.5035, 0.6869], ["O", 0.3401, 0.8111, 0.6781], ["O", 0.1835, 0.2349, 0.7232], ["O", 0.4967, 0.9833, 0.63], ["O", 0.3785, 0.3441, 0.6784], ["O", 0.5032, 0.4252, 0.7942], ["O", 0.4444, 0.6483, 0.7339], ["O", 0.6556, 0.0395, 0.7809], ["O", 0.6723, 0.3173, 0.6298], ["Sc", 0.9803, 0.6665, 0.9375], ["O", 0.7375, 0.3496, 0.7799], ["Sc", 0.0301, 0.5457, 0.7584], ["Sc", 0.7897, 0.9658, 0.6987], ["O", 0.0289, 0.8964, 0.7512], ["O", 0.3329, 0.7025, 0.9106], ["O", 0.4974, 0.0838, 0.9135], ["O", 0.4936, 0.9805, 0.9619], ["O", 0.5183, 0.5836, 0.8408], ["Sc", 0.0074, 0.1667, 0.6485], ["P", 0.924, 0.7471, 0.7636], ["P", 0.9061, 0.4008, 0.8936], ["O", 0.8055, 0.1332, 0.9653], ["O", 0.9555, 0.1641, 0.6888], ["O", 0.1729, 0.4778, 0.7515], ["O", 0.9106, 0.4024, 0.7264], ["O", 0.8349, 0.8352, 0.6752], ["O", 0.3067, 0.6267, 0.8539], ["Sc", 0.4973, 0.8132, 0.6536], ["O", 0.8321, 0.6679, 0.9612], ["O", 0.8446, 0.1611, 0.6292], ["Sc", 0.0648, 0.3283, 0.7179], ["O", 0.1604, 0.8424, 0.9552], ["Sc", 0.7676, 0.2174, 0.7525], ["Sc", 0.6674, 0.6335, 0.9334], ["Sc", 0.6893, 0.1881, 0.9305], ["O", 0.0073, 0.4535, 0.8037], ["O", 0.7037, 0.0429, 0.7283], ["O", 0.6835, 0.8583, 0.9644], ["O", 0.6445, 0.9884, 0.6759]]}, "structure_after_r2scan": {"lattice_angstrom": [[9.567, 5.524, 0.0], [-9.567, 5.524, 0.0], [0.0, 0.0, 47.403]], "sites_fractional": [["Ga", 0.0007, 0.4986, 0.5931], ["Ga", 0.1679, 0.8326, 0.5931], ["Ga", 0.004, 0.9997, 0.5922], ["Ga", 0.1693, 0.3342, 0.5927], ["Ga", 0.3318, 0.663, 0.5928], ["Ga", 0.3356, 0.1657, 0.5935], ["Ga", 0.5024, 0.4993, 0.5918], ["Ga", 0.6662, 0.831, 0.591], ["Ga", 0.4975, 0.996, 0.5904], ["Ga", 0.6702, 0.3339, 0.5913], ["Ga", 0.8348, 0.6662, 0.5907], ["Ga", 0.8369, 0.1656, 0.5902], ["N", 0.1684, 0.6675, 0.579], ["N", 0.3323, 0.9989, 0.5787], ["N", 0.1705, 0.1678, 0.5791], ["N", 0.3352, 0.4993, 0.579], ["N", 0.4977, 0.8298, 0.5782], ["N", 0.5011, 0.3319, 0.5787], ["N", 0.6671, 0.6647, 0.5777], ["N", 0.8356, 0.9972, 0.5784], ["N", 0.6673, 0.1638, 0.5784], ["N", 0.8356, 0.4998, 0.5783], ["N", 0.0036, 0.8338, 0.5786], ["N", 0.0033, 0.3337, 0.5783], ["Ga", 0.167, 0.6671, 0.5377], ["Ga", 0.3325, 0.9998, 0.5374], ["Ga", 0.1676, 0.1672, 0.5377], ["Ga", 0.3335, 0.5, 0.5375], ["Ga", 0.4992, 0.8323, 0.5371], ["Ga", 0.4998, 0.333, 0.5374], ["Ga", 0.6665, 0.6661, 0.5369], ["Ga", 0.8339, 0.9993, 0.5371], ["Ga", 0.6667, 0.1664, 0.537], ["Ga", 0.834, 0.5001, 0.5372], ["Ga", 0.001, 0.8338, 0.5373], ["Ga", 0.0012, 0.3342, 0.5373], ["N", 0.0, 0.5, 0.5236], ["N", 0.1667, 0.8333, 0.5236], ["N", 0.0, 0.0, 0.5236], ["N", 0.1667, 0.3333, 0.5236], ["N", 0.3333, 0.6667, 0.5236], ["N", 0.3333, 0.1667, 0.5236], ["N", 0.5, 0.5, 0.5236], ["N", 0.6667, 0.8333, 0.5236], ["N", 0.5, 0.0, 0.5236], ["N", 0.6667, 0.3333, 0.5236], ["N", 0.8333, 0.6667, 0.5236], ["N", 0.8333, 0.1667, 0.5236], ["Ga", 0.0, 0.5, 0.4823], ["Ga", 0.1667, 0.8333, 0.4823], ["Ga", 0.0, 0.0, 0.4823], ["Ga", 0.1667, 0.3333, 0.4823], ["Ga", 0.3333, 0.6667, 0.4823], ["Ga", 0.3333, 0.1667, 0.4823], ["Ga", 0.5, 0.5, 0.4823], ["Ga", 0.6667, 0.8333, 0.4823], ["Ga", 0.5, 0.0, 0.4823], ["Ga", 0.6667, 0.3333, 0.4823], ["Ga", 0.8333, 0.6667, 0.4823], ["Ga", 0.8333, 0.1667, 0.4823], ["N", 0.1667, 0.6667, 0.4688], ["N", 0.3333, 1.0, 0.4688], ["N", 0.1667, 0.1667, 0.4688], ["N", 0.3333, 0.5, 0.4688], ["N", 0.5, 0.8333, 0.4688], ["N", 0.5, 0.3333, 0.4688], ["N", 0.6667, 0.6667, 0.4688], ["N", 0.8333, 1.0, 0.4688], ["N", 0.6667, 0.1667, 0.4688], ["N", 0.8333, 0.5, 0.4688], ["N", 0.0, 0.8333, 0.4688], ["N", 1.0, 0.3333, 0.4688], ["Ga", 0.1667, 0.6667, 0.4275], ["Ga", 0.3333, 1.0, 0.4275], ["Ga", 0.1667, 0.1667, 0.4275], ["Ga", 0.3333, 0.5, 0.4275], ["Ga", 0.5, 0.8333, 0.4275], ["Ga", 0.5, 0.3333, 0.4275], ["Ga", 0.6667, 0.6667, 0.4275], ["Ga", 0.8333, 1.0, 0.4275], ["Ga", 0.6667, 0.1667, 0.4275], ["Ga", 0.8333, 0.5, 0.4275], ["Ga", 0.0, 0.8333, 0.4275], ["Ga", 1.0, 0.3333, 0.4275], ["N", 0.0, 0.5, 0.414], ["N", 0.1667, 0.8333, 0.414], ["N", 0.0, 0.0, 0.414], ["N", 0.1667, 0.3333, 0.414], ["N", 0.3333, 0.6667, 0.414], ["N", 0.3333, 0.1667, 0.414], ["N", 0.5, 0.5, 0.414], ["N", 0.6667, 0.8333, 0.414], ["N", 0.5, 0.0, 0.414], ["N", 0.6667, 0.3333, 0.414], ["N", 0.8333, 0.6667, 0.414], ["N", 0.8333, 0.1667, 0.414], ["Ga", 0.0, 0.5, 0.3727], ["Ga", 0.1667, 0.8333, 0.3727], ["Ga", 0.0, 0.0, 0.3727], ["Ga", 0.1667, 0.3333, 0.3727], ["Ga", 0.3333, 0.6667, 0.3727], ["Ga", 0.3333, 0.1667, 0.3727], ["Ga", 0.5, 0.5, 0.3727], ["Ga", 0.6667, 0.8333, 0.3727], ["Ga", 0.5, 0.0, 0.3727], ["Ga", 0.6667, 0.3333, 0.3727], ["Ga", 0.8333, 0.6667, 0.3727], ["Ga", 0.8333, 0.1667, 0.3727], ["N", 0.1667, 0.6667, 0.3592], ["N", 0.3333, 1.0, 0.3592], ["N", 0.1667, 0.1667, 0.3592], ["N", 0.3333, 0.5, 0.3592], ["N", 0.5, 0.8333, 0.3592], ["N", 0.5, 0.3333, 0.3592], ["N", 0.6667, 0.6667, 0.3592], ["N", 0.8333, 1.0, 0.3592], ["N", 0.6667, 0.1667, 0.3592], ["N", 0.8333, 0.5, 0.3592], ["N", 0.0, 0.8333, 0.3592], ["N", 1.0, 0.3333, 0.3592], ["H", 0.3333, 1.0, 0.3377], ["H", 0.1667, 0.1667, 0.3377], ["H", 0.3333, 0.5, 0.3377], ["H", 0.5, 0.8333, 0.3377], ["H", 0.6667, 0.6667, 0.3377], ["H", 0.6667, 0.1667, 0.3377], ["H", 0.8333, 0.5, 0.3377], ["H", 0.0, 0.8333, 0.3377], ["H", 1.0, 0.3333, 0.3377], ["Ga", 0.9987, 0.5046, 0.9985], ["Ga", 0.1618, 0.8316, 0.997], ["Ga", 0.9966, 0.0015, 0.0005], ["Ga", 0.1678, 0.3387, 0.9991], ["Ga", 0.333, 0.6673, 0.0005], ["Ga", 0.3325, 0.1738, 0.9982], ["Ga", 0.4995, 0.5032, 0.9999], ["Ga", 0.6673, 0.8347, 0.0027], ["Ga", 0.4996, 0.9989, 0.0021], ["Ga", 0.6649, 0.3301, 0.9972], ["Ga", 0.829, 0.6654, 1.0], ["Ga", 0.8296, 0.165, 0.0022], ["N", 0.1659, 0.6704, 0.0132], ["N", 0.3286, 0.002, 0.0117], ["N", 0.1648, 0.1689, 0.0125], ["N", 0.3337, 0.5017, 0.0143], ["N", 0.5001, 0.8325, 0.0145], ["N", 0.5007, 0.3351, 0.0124], ["N", 0.6655, 0.6674, 0.0141], ["N", 0.833, 0.0012, 0.0154], ["N", 0.6652, 0.1669, 0.0144], ["N", 0.8297, 0.4981, 0.0126], ["N", 0.9985, 0.8345, 0.0124], ["N", 0.9981, 0.3356, 0.0122], ["Ga", 0.1664, 0.6676, 0.0542], ["Ga", 0.3314, 0.0001, 0.0538], ["Ga", 0.1669, 0.1674, 0.0541], ["Ga", 0.3337, 0.5003, 0.0548], ["Ga", 0.4996, 0.8328, 0.0553], ["Ga", 0.5006, 0.3335, 0.0538], ["Ga", 0.6664, 0.6661, 0.055], ["Ga", 0.8336, 0.0003, 0.0558], ["Ga", 0.6665, 0.1675, 0.055], ["Ga", 0.8326, 0.499, 0.0539], ["Ga", 0.0003, 0.8333, 0.0541], ["Ga", 0.0005, 0.3345, 0.0541], ["N", 0.0, 0.5, 0.0683], ["N", 0.1667, 0.8333, 0.0683], ["N", 0.0, 0.0, 0.0683], ["N", 0.1667, 0.3333, 0.0683], ["N", 0.3333, 0.6667, 0.0683], ["N", 0.3333, 0.1667, 0.0683], ["N", 0.5, 0.5, 0.0683], ["N", 0.6667, 0.8333, 0.0683], ["N", 0.5, 0.0, 0.0683], ["N", 0.6667, 0.3333, 0.0683], ["N", 0.8333, 0.6667, 0.0683], ["N", 0.8333, 0.1667, 0.0683], ["Ga", 0.0, 0.5, 0.1096], ["Ga", 0.1667, 0.8333, 0.1096], ["Ga", 0.0, 0.0, 0.1096], ["Ga", 0.1667, 0.3333, 0.1096], ["Ga", 0.3333, 0.6667, 0.1096], ["Ga", 0.3333, 0.1667, 0.1096], ["Ga", 0.5, 0.5, 0.1096], ["Ga", 0.6667, 0.8333, 0.1096], ["Ga", 0.5, 0.0, 0.1096], ["Ga", 0.6667, 0.3333, 0.1096], ["Ga", 0.8333, 0.6667, 0.1096], ["Ga", 0.8333, 0.1667, 0.1096], ["N", 0.1667, 0.6667, 0.1231], ["N", 0.3333, 1.0, 0.1231], ["N", 0.1667, 0.1667, 0.1231], ["N", 0.3333, 0.5, 0.1231], ["N", 0.5, 0.8333, 0.1231], ["N", 0.5, 0.3333, 0.1231], ["N", 0.6667, 0.6667, 0.1231], ["N", 0.8333, 1.0, 0.1231], ["N", 0.6667, 0.1667, 0.1231], ["N", 0.8333, 0.5, 0.1231], ["N", 0.0, 0.8333, 0.1231], ["N", 1.0, 0.3333, 0.1231], ["Ga", 0.1667, 0.6667, 0.1644], ["Ga", 0.3333, 1.0, 0.1644], ["Ga", 0.1667, 0.1667, 0.1644], ["Ga", 0.3333, 0.5, 0.1644], ["Ga", 0.5, 0.8333, 0.1644], ["Ga", 0.5, 0.3333, 0.1644], ["Ga", 0.6667, 0.6667, 0.1644], ["Ga", 0.8333, 1.0, 0.1644], ["Ga", 0.6667, 0.1667, 0.1644], ["Ga", 0.8333, 0.5, 0.1644], ["Ga", 0.0, 0.8333, 0.1644], ["Ga", 1.0, 0.3333, 0.1644], ["N", 0.0, 0.5, 0.1779], ["N", 0.1667, 0.8333, 0.1779], ["N", 0.0, 0.0, 0.1779], ["N", 0.1667, 0.3333, 0.1779], ["N", 0.3333, 0.6667, 0.1779], ["N", 0.3333, 0.1667, 0.1779], ["N", 0.5, 0.5, 0.1779], ["N", 0.6667, 0.8333, 0.1779], ["N", 0.5, 0.0, 0.1779], ["N", 0.6667, 0.3333, 0.1779], ["N", 0.8333, 0.6667, 0.1779], ["N", 0.8333, 0.1667, 0.1779], ["Ga", 0.0, 0.5, 0.2192], ["Ga", 0.1667, 0.8333, 0.2192], ["Ga", 0.0, 0.0, 0.2192], ["Ga", 0.1667, 0.3333, 0.2192], ["Ga", 0.3333, 0.6667, 0.2192], ["Ga", 0.3333, 0.1667, 0.2192], ["Ga", 0.5, 0.5, 0.2192], ["Ga", 0.6667, 0.8333, 0.2192], ["Ga", 0.5, 0.0, 0.2192], ["Ga", 0.6667, 0.3333, 0.2192], ["Ga", 0.8333, 0.6667, 0.2192], ["Ga", 0.8333, 0.1667, 0.2192], ["N", 0.1667, 0.6667, 0.2327], ["N", 0.3333, 1.0, 0.2327], ["N", 0.1667, 0.1667, 0.2327], ["N", 0.3333, 0.5, 0.2327], ["N", 0.5, 0.8333, 0.2327], ["N", 0.5, 0.3333, 0.2327], ["N", 0.6667, 0.6667, 0.2327], ["N", 0.8333, 1.0, 0.2327], ["N", 0.6667, 0.1667, 0.2327], ["N", 0.8333, 0.5, 0.2327], ["N", 0.0, 0.8333, 0.2327], ["N", 1.0, 0.3333, 0.2327], ["H", 0.3333, 1.0, 0.2542], ["H", 0.1667, 0.1667, 0.2542], ["H", 0.3333, 0.5, 0.2542], ["H", 0.5, 0.8333, 0.2542], ["H", 0.6667, 0.6667, 0.2542], ["H", 0.6667, 0.1667, 0.2542], ["H", 0.8333, 0.5, 0.2542], ["H", 0.0, 0.8333, 0.2542], ["H", 1.0, 0.3333, 0.2542], ["O", 0.1713, 0.332, 0.6324], ["O", 0.5306, 0.1692, 0.6747], ["O", 0.2223, 0.2859, 0.7849], ["Sc", 0.3504, 0.2435, 0.7141], ["O", 0.2887, 0.5338, 0.8017], ["Sc", 0.4311, 0.7108, 0.8228], ["O", 0.6677, 0.1713, 0.8273], ["O", 0.5497, 0.739, 0.9132], ["Sc", 0.447, 0.8186, 0.9323], ["O", 0.8163, 0.7574, 0.7852], ["O", 0.3316, 0.1839, 0.9579], ["O", 0.8349, 0.2633, 0.9082], ["Sc", 0.3392, 0.015, 0.9444], ["O", 0.9596, 0.0105, 0.9617], ["Sc", 0.2356, 0.9255, 0.7362], ["O", 0.0225, 0.7196, 0.7823], ["Sc", 0.1176, 0.1323, 0.7578], ["O", 0.463, 0.1105, 0.7958], ["Sc", 0.0831, 0.3535, 0.7884], ["O", 0.7276, 0.5198, 0.835], ["Sc", 0.2879, 0.6856, 0.7156], ["O", 0.2979, 0.1244, 0.7519], ["O", 0.805, 0.6624, 0.9069], ["O", 0.8347, 0.6889, 0.6292], ["O", 0.3575, 0.1615, 0.6324], ["O", 0.3345, 0.6714, 0.9622], ["O", 0.8595, 0.6481, 0.7421], ["Sc", 0.3832, 0.511, 0.7655], ["O", 0.5065, 0.4941, 0.6315], ["O", 0.8055, 0.9924, 0.9193], ["O", 0.7131, 0.3808, 0.8893], ["O", 0.5054, 0.6603, 0.677], ["Sc", 0.9817, 0.8282, 0.6535], ["O", 0.4782, 0.426, 0.7381], ["Sc", 0.7854, 0.3825, 0.8217], ["Sc", 0.3236, 0.3951, 0.8231], ["Sc", 0.3917, 0.5955, 0.8898], ["O", 0.0132, 0.5096, 0.6308], ["O", 0.5059, 0.5135, 0.961], ["O", 0.0009, 0.6817, 0.6781], ["Sc", 0.6749, 0.6759, 0.6525], ["O", 0.4798, 0.9142, 0.8203], ["Sc", 0.5804, 0.8543, 0.7538], ["O", 0.6612, 0.2912, 0.9598], ["O", 0.9058, 0.394, 0.8606], ["O", 0.1336, 0.7102, 0.7314], ["Sc", 0.5328, 0.0481, 0.7091], ["Sc", 0.5121, 0.2782, 0.7696], ["O", 0.1941, 0.3696, 0.9612], ["Sc", 0.6462, 0.6073, 0.8096], ["Sc", 0.1426, 0.6442, 0.6559], ["Sc", 0.3252, 0.4807, 0.6582], ["O", 0.4069, 0.8894, 0.7359], ["O", 0.9618, 0.217, 0.7579], ["Sc", 0.6763, 0.5332, 0.8791], ["P", 0.8221, 0.9943, 0.95], ["O", 0.019, 0.0101, 0.6315], ["O", 0.5145, 0.4889, 0.9037], ["Sc", 0.1737, 0.5231, 0.9375], ["Sc", 0.336, 0.9989, 0.6576], ["O", 0.1237, 0.3251, 0.8327], ["Sc", 0.5773, 0.6105, 0.7135], ["Sc", 0.1006, 0.4813, 0.8435], ["O", 0.28, 0.0261, 0.6989], ["Sc", 0.516, 0.3309, 0.6531], ["Sc", 0.3489, 0.3679, 0.9378], ["Sc", 0.6687, 0.151, 0.6476], ["O", 0.5763, 0.2099, 0.7348], ["O", 0.9715, 0.5274, 0.9052], ["Sc", 0.8584, 0.559, 0.7043], ["O", 0.0147, 0.5359, 0.9601], ["O", 0.5429, 0.7104, 0.7865], ["O", 0.6977, 0.8093, 0.7279], ["O", 0.6821, 0.5382, 0.686], ["O", 0.3238, 0.6509, 0.6326], ["O", 0.1693, 0.8398, 0.6336], ["P", 0.5616, 0.0605, 0.8071], ["O", 0.2497, 0.4287, 0.9094], ["O", 0.6384, 0.8083, 0.629], ["O", 0.1873, 0.5129, 0.6871], ["O", 0.337, 0.8191, 0.6785], ["O", 0.1769, 0.2474, 0.7237], ["O", 0.4939, 0.9874, 0.6303], ["O", 0.3774, 0.3529, 0.6788], ["O", 0.4883, 0.43, 0.7947], ["O", 0.4335, 0.6537, 0.7346], ["O", 0.6433, 0.0451, 0.7814], ["O", 0.6678, 0.3194, 0.63], ["Sc", 0.9617, 0.6615, 0.9372], ["O", 0.7218, 0.3518, 0.7805], ["Sc", 0.0177, 0.5596, 0.7592], ["Sc", 0.784, 0.9721, 0.6995], ["O", 0.0247, 0.9075, 0.7525], ["O", 0.2873, 0.6842, 0.9102], ["O", 0.4698, 0.0243, 0.9155], ["O", 0.49, 0.9848, 0.9638], ["O", 0.5078, 0.5882, 0.8411], ["Sc", 0.0023, 0.1672, 0.6491], ["P", 0.9277, 0.7605, 0.7662], ["P", 0.8563, 0.3905, 0.8921], ["O", 0.7982, 0.114, 0.9631], ["O", 0.9483, 0.1709, 0.6891], ["O", 0.1597, 0.4882, 0.7517], ["O", 0.9008, 0.4114, 0.7269], ["O", 0.8336, 0.846, 0.675], ["O", 0.2907, 0.6204, 0.8539], ["Sc", 0.4933, 0.8175, 0.6538], ["O", 0.8199, 0.6636, 0.9615], ["O", 0.8407, 0.1619, 0.6294], ["Sc", 0.054, 0.3373, 0.7183], ["O", 0.1541, 0.8403, 0.9566], ["Sc", 0.7548, 0.2229, 0.7529], ["Sc", 0.657, 0.6587, 0.9341], ["Sc", 0.6615, 0.1561, 0.9351], ["O", 0.9918, 0.4599, 0.8047], ["O", 0.696, 0.0478, 0.7288], ["O", 0.696, 0.8511, 0.9628], ["O", 0.6388, 0.9922, 0.6764]]}, "definitions": "The barrier for holes is the channel's valence edge less the insulator's, and that for electrons is the insulator's conduction edge less the channel's. By our own rule, the glass's valence edge passes over one filled level for every 20 anions, which in oxides usually puts it 0.2 to 0.7 eV under the highest, and with nitrogen can put it further. Its conduction edge passes over up to as many empty levels that are spread over fewer than ten atoms.", "run_times": ["r²SCAN and HSE06 on the channel's crystal (4 atoms): 11 s on 16 vCPUs (Intel Xeon).", "melt, quench and vibrations of the glass with PET-MAD, 6 runs (104 atoms): 1,807 to 1,919 s each on 4 vCPUs (AMD EPYC).", "r²SCAN relaxation of the glass in the DFT code, 6 runs (104 atoms): 83 to 301 s each on 16 vCPUs (AMD EPYC, Intel Xeon).", "levels of the glass in the DFT code, once with HSE06 and twice with dielectric-dependent PBE0, 6 runs (104 atoms): 237 to 452 s each on 16 vCPUs (AMD EPYC, Intel Xeon).", "melt and quench of the insulator on the channel with PET-MAD, 10 runs (286 atoms): 876 to 4,459 s each on 16 vCPUs (AMD EPYC, Intel Xeon).", "r²SCAN relaxation of the stack in the DFT code, 10 runs (376 atoms): 408 to 824 s each on 16 vCPUs (AMD EPYC, Intel Xeon)."]}